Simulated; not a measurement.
{"formula": "CdAu2F12", "space_group": "C2/c", "property": "Mössbauer parameters", "of": {"nucleus": "197Au"}, "method": {"name": "r²SCAN", "program": "dft", "known_error": "Those of linear gold(I) were 11 to 38% too small, and those of square-planar gold(III) up to 1.9 mm/s off, most of all where the measured one is near zero."}, "notes": ["Spin–orbit coupling is left out, which can move the gradients at and beside Au. In our tests it moved some heavy elements' by next to nothing, and Bi's in Bi₂Se₃ by over half.", "The remaining notes are on the crystal's structure and ground state.", "In our tests on compounds of Rh, Ir, Pd, Pt or Au with oxygen or a halogen, the gap in r²SCAN was typically 30 to 50% narrower than HSE06's, which may itself be too wide."], "caution": "The crystal's structure or ground state is in some doubt; see the notes after the results.", "structure": {"cell": {"a": 11.291, "b": 8.792, "c": 10.025, "beta": 118.31}, "sites": [["Cd", "4e", 0, 0.1835, 0.25], ["Au", "8f", 0.2509, 0.4988, 0.8679], ["F", "8f", 0.1359, 0.3497, 0.2232], ["F", "8f", 0.1335, 0.0088, 0.2265], ["F", "8f", 0.1354, 0.146, 0.9907], ["F", "8f", 0.1376, 0.4873, 0.4578], ["F", "8f", 0.1372, 0.1601, 0.4984], ["F", "8f", 0.1417, 0.3449, 0.7372]], "relaxed_in": "r²SCAN", "starting_structure": "a measured one from the Crystallography Open Database"}, "values": {"sites": {"Au": {"isomer_shift_mm_per_s": null, "quadrupole_splitting_mm_per_s": -0.28, "Vzz_1e21_V_per_m2": -2.59, "asymmetry": 0.48, "Vzz_axis": "at 48° to its shortest bond (to F)"}}}, "ground_state": {"method": "r²SCAN", "program": "dft", "energy_above_hull_meV_per_atom": 0, "magnetic_order": "none"}, "notes_on_the_results": {"notes": ["The parameters are for atoms at rest. Velocities are for the γ ray of 77.3 keV. The splitting has the sign of eQVzz, for the ground level's tabulated quadrupole moment Q of +547 mb (Stone, IAEA, INDC(NDS)-0833, 2021).", "At Au the isomer shift comes out as +0.53 mm/s.", "By Löwdin's projections in the DFT code, Au's d orbitals hold 8.22 electrons, and dxy + dx²−y² − (dxz + dyz)/2 − dz² is −0.04, with z along the axis of Vzz. These counts move charge from anions to cations, so they compare only between sites with like neighbours, and to about 0.03 electron. A positive imbalance makes Vzz more positive, but uneven p orbitals, which aren't counted, often outweigh it.", "The isomer shift is against a source in Pt, from the density at the nucleus by a straight line that is fitted to the measured shifts of 12 sites. It misses those by nearly a fifth of their range, so the shift isn't given as a value.", "The remaining notes are on the crystal's structure and ground state.", "Started from a learned potential's guess instead, DFT relaxes the crystal into another form, with space group C2/c and 14.19 Å³ per atom, which is 4 meV per atom lower."]}, "run_times": {"this_property": ["r²SCAN single point with electric field gradients (30 atoms, 100 k-points): 30 s on 4 vCPUs (AMD EPYC).", "r²SCAN single point (30 atoms, 100 k-points): 30 s on 16 vCPUs (AMD EPYC).", "Together these used 10 vCPU-minutes."]}}